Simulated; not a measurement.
{"material": "amorphous B₅₆Si₂₂H₁₄O₈ at 1.694 g/cm³", "nominal_atomic_percent": {"B": 56.0, "H": 14.0, "O": 8.0, "Si": 22.0}, "how_its_cells_were_made": "Learned potentials (NEPs) cooled 6 melts of about 112 atoms (starting temperature 2200 to 2500 K) at 4.7 to 22 K/ps, at the stated density. Of several coolings of each, the amorphous one of lowest energy was annealed by the learned potential PET-MAD. The amorphous ones were 6 from NEP89. VASP, in r²SCAN+rVV10 without spin, then relaxed each glass's atoms at 0 K. Springs hindered gas molecules from forming while it was hot, and O from bonding to C or H. The density is an input. So fast a quench leaves far more dangling bonds than a real film has, and the composition may really crystallise or unmix.", "cell": "Number 6 of 6. One cell's values scatter about the glass's.", "atoms_in_the_cell": {"B": 64, "H": 16, "O": 9, "Si": 25}, "structure": {"method": "A learned potential's quench, last relaxed in r²SCAN+rVV10 by our DFT code.", "cubic_cell_side_angstrom": 11.506, "positions_angstrom": {"B": [[6.16, 1.77, 3.5], [5.45, 2.72, 0.56], [1.11, 10.16, 3.1], [8.41, 5.59, 0.11], [0.93, 3.48, 3.66], [5.75, 1.69, 7.27], [0.3, 2.08, 9.08], [2.24, 5.4, 1.66], [6.08, 3.44, 4.15], [0.79, 0.71, 9.95], [11.14, 4.65, 9.1], [10.98, 4.16, 7.35], [2.42, 0.73, 1.35], [8.74, 7.04, 8.47], [6.77, 0.63, 6.06], [5.67, 0.46, 4.54], [2.24, 11.29, 10.25], [4.69, 2.01, 4.67], [4.28, 2.32, 6.5], [2.35, 7.22, 3.87], [1.07, 4.68, 8.04], [2.18, 11.09, 4.16], [4.77, 3.67, 5.51], [7.37, 0.77, 4.32], [4.19, 0.55, 1.71], [1.63, 3.96, 5.18], [0.63, 5.17, 2.59], [7.07, 2.01, 0.66], [3.05, 0.84, 3.04], [2.19, 8.16, 10.05], [1.32, 0.36, 2.87], [2.41, 2.97, 10.42], [1.04, 3.56, 6.71], [7.15, 5.33, 9.32], [5.53, 3.4, 7.1], [0.68, 6.49, 3.92], [6.41, 4.21, 5.75], [4.97, 0.76, 6.06], [7.25, 2.65, 6.85], [11.41, 2.39, 7.35], [7.74, 2.46, 3.92], [0.27, 4.91, 4.43], [3.24, 6.56, 2.5], [11.05, 3.22, 10.09], [1.13, 3.71, 9.6], [5.6, 1.79, 1.88], [1.63, 2.84, 8.14], [9.12, 10.49, 0.06], [7.98, 3.52, 5.4], [3.29, 4.58, 4.79], [3.61, 6.09, 4.13], [2.12, 1.27, 11.07], [1.95, 3.87, 2.29], [2.63, 3.31, 3.84], [10.31, 3.08, 8.57], [8.2, 1.78, 5.51], [3.5, 4.73, 2.87], [2.74, 1.95, 7.22], [1.51, 6.82, 2.38], [0.76, 10.6, 9.79], [8.85, 7.94, 10.89], [1.97, 5.87, 5.17], [0.65, 8.96, 9.58], [1.83, 9.64, 10.81]], "H": [[5.22, 9.23, 1.07], [4.04, 7.19, 1.89], [11.32, 7.27, 4.16], [0.14, 9.63, 3.55], [9.45, 7.31, 7.55], [8.0, 11.41, 3.8], [2.09, 7.03, 10.41], [11.16, 8.36, 9.84], [10.7, 5.7, 9.47], [7.19, 11.18, 6.63], [6.55, 5.47, 5.77], [2.34, 5.4, 0.48], [6.15, 5.02, 1.58], [4.35, 11.33, 6.44], [1.06, 7.63, 1.64], [11.16, 5.08, 1.92]], "O": [[7.89, 5.97, 8.36], [8.68, 2.87, 2.98], [8.97, 9.16, 11.47], [3.41, 2.05, 3.85], [8.69, 4.7, 1.09], [8.69, 7.88, 9.54], [8.9, 6.86, 0.22], [2.25, 0.66, 7.01], [7.54, 5.21, 10.61]], "Si": [[0.09, 1.68, 3.76], [8.64, 3.06, 1.34], [1.73, 10.89, 6.16], [10.28, 1.79, 5.7], [5.18, 10.65, 0.58], [4.42, 3.05, 10.35], [10.9, 11.5, 11.45], [2.74, 9.15, 3.54], [7.31, 1.42, 10.17], [4.21, 10.75, 9.92], [5.34, 4.55, 8.77], [7.42, 0.01, 0.53], [1.4, 2.56, 0.88], [3.8, 8.67, 8.87], [10.62, 2.31, 0.34], [4.38, 10.79, 3.46], [1.28, 10.51, 1.11], [5.31, 4.05, 2.35], [5.29, 1.18, 9.15], [10.06, 4.22, 5.53], [8.42, 2.57, 8.52], [1.68, 8.7, 7.85], [1.93, 6.34, 7.2], [4.79, 5.91, 5.7], [4.21, 6.48, 7.92]]}}, "density": {"method": "It's an input.", "g_per_cm3": 1.69}, "pressure": {"method": "The static pressure at that density, in r²SCAN+rVV10 by our DFT code.", "known_error": "It was within 1.5 GPa of VASP's in 19 films. It depends on the quench, and isn't a prediction of a deposited film's stress.", "gpa": -2.4}, "thermal_conductivity": {"method": "Calculated by the harmonic theory of Allen and Feldman, in r²SCAN+rVV10 without spin, by our plane-wave PAW DFT code. That relaxed the cell's atoms again at its volume, to 0.003 eV/Å, and found its force constants by perturbation theory, at 500 eV and the k-point (¼, ¼, ¼). They were interpolated to 4×4×4 wavevectors. The long-ranged forces of the Born charges are left out in this cell, where the filled and empty levels at that k-point, which may be a defect's, lie within 0.5 eV, and the levels there are smeared by 0.05 eV. A mode's diffusivity sums its couplings to the others by the heat flux, and we gave that sum's delta function a Gaussian's standard deviation of 1.7 meV, which is four spacings of the lower half of the modes. The modes have Bose–Einstein statistics, and the structure is frozen at every temperature. Anharmonicity, the long free paths of sound waves, any electrons' heat and a film's interfaces are left out.", "known_error": "It failed its check, and can read far too low. For 17 films of silicon nitride, silicon and carbon at room temperature, it gave a median 0.7 of the measured value, and 0.4 to 1.0 for eight in ten. It told them apart no better than one constant does. Hydrogenated silicon came out at a third of the measured value, and a bulk diamond-like carbon at under a tenth. Three carbon films read 0.8 to 1.5 at room temperature, and 0.4 to 0.9 at 100 K.", "at_300_k_w_per_m_k": 0.521, "along_x_y_and_z_at_300_k_w_per_m_k": [0.509, 0.54, 0.515], "by_temperature_w_per_m_k": {"100 K": 0.263, "150 K": 0.368, "200 K": 0.439, "250 K": 0.488, "300 K": 0.521, "400 K": 0.562, "500 K": 0.585, "600 K": 0.599}}, "notes_on_the_results": {"remarks": ["The cells that count have small voids, as 3% of their volume lies over 2.5 Å from any atom."]}, "run_times": ["r²SCAN+rVV10 relaxation, perturbation theory and Allen–Feldman sums in our DFT code (114 atoms): 722 s on 16 vCPUs (AMD EPYC)."]}